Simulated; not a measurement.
{"formula": "In2BiP", "space_group": "I-42d", "property": "band gap", "method": {"name": "HSE06, without phonons or spin–orbit coupling, but for the values that name the coupling", "program": "dft", "known_error": "In our tests HSE06 closed several narrow gaps, of up to 0.3 eV, and an optical one of 0.75 eV. A zero can also be false where the real crystal has a lower symmetry."}, "notes": ["The change that spin–orbit coupling makes to the gap is from HSE06 made self-consistent with it.", "A gap that the coupling opens usually lies between inverted bands."], "caution": "The crystal's structure or ground state is in some doubt; see the notes after the results.", "values": {"band_gap_eV": 0.0, "band_gap_with_spin_orbit_eV": 0.06}, "structure": {"cell": {"a": 6.316, "c": 12.427}, "sites": [["In", "8d", 0.2927, 0.25, 0.125], ["Bi", "4a", 0, 0, 0], ["P", "4b", 0, 0, 0.5]], "relaxed_in": "r²SCAN+rVV10", "starting_structure": "a calculated one from the Alexandria database"}, "ground_state": {"method": "r²SCAN+rVV10", "program": "dft", "energy_above_hull_meV_per_atom": 37, "band_gap_eV": 0.0, "band_gap_with_spin_orbit_eV": 0.0, "magnetic_order": "none"}, "notes_on_the_results": {"notes": ["The bands touch, cross or nearly do, so any gap is under 0.05 eV.", "The band edges aren't followed once the gap has closed, so how far the bands overlap or have crossed is unknown.", "The remaining notes are on the crystal's structure and ground state.", "The ground state's bands, in r²SCAN+rVV10, touch or overlap only slightly, and that functional can close a real gap."]}, "run_times": {"this_property": ["HSE06 single point with band energies (8 atoms, 75 k-points, bands at 2 k-points): 83 s on 16 vCPUs (Intel Xeon).", "HSE06+SOC single point with band energies, 5 runs (8 atoms, 75 k-points): from 2.7 min to 6.3 min (both of those: bands at 10 k-points) on 32 vCPUs, summing to 19 min.", "Together these used 10 vCPU-hours."]}}